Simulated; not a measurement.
{"formula": "GeCl4", "space_group": "P2_1/c", "property": "orbital make-up of the electronic states", "method": {"name": "r²SCAN+rVV10, with Löwdin's projections of the states", "program": "our DFT code", "known_error": "In our tests on 61 crystals, our DFT code and VASP agreed within 0.05 eV on a centre and 1 point on a share nine times in ten, but another choice of orbitals often changes a share by 10 to 60% of itself, and typically moves a centre by 0.1 eV, or by 0.3 for an early metal's d and 0.7 for a metal's p."}, "notes": ["Our DFT code projects the states on free atoms' orbitals, made orthogonal by Löwdin's method, and our own script averages over energy, so counts and shares are approximate.", "A shell's centre is the mean energy of the middle 80% of its filled states, over all its element's atoms, and its marks are the means around their 10% and 90% points. Its count includes its share of the bonds, so a formally empty shell has one too.", "Energies are from the valence-band top, and states are counted down to −17 eV. A shell may have gaps between its marks, so its centre is a mean and needn't be a level. Weight in a distant band can pull a mark far out, and the centre too.", "The shares of the highest filled and the lowest empty state are means over any states that are degenerate with them. Those within 0.3 eV can differ, since a flatter band nearby can outweigh that state.", "The rest of the states lies in shells that aren't named, such as most elements' outer s, or in no orbital, as between the atoms.", "The remaining notes are on the crystal's structure and ground state.", "In a crystal of molecules, the gap in r²SCAN+rVV10 was typically 35 to 45% narrower than by G₀W₀ in our tests."], "values": {"filled_shells": {"Ge 4s": {"electrons_per_atom": 1.1, "centre_eV": -9.78, "lower_mark_eV": -15.1, "upper_mark_eV": -6.6}, "Ge 4p": {"electrons_per_atom": 1.9, "centre_eV": null, "lower_mark_eV": null, "upper_mark_eV": -2.7}, "Cl 3p": {"electrons_per_atom": 5.3, "centre_eV": -1.29, "lower_mark_eV": -3.8, "upper_mark_eV": -0.2}}, "shares_within_0.3_eV_of_the_valence_band_top_percent": {"Cl 3p": 99}, "shares_within_0.3_eV_of_the_conduction_band_bottom_percent": {"Cl 3p": 50, "Ge 4s": 42, "the rest": 8}, "shares_of_the_highest_filled_state_percent": {"Cl 3p": 100}, "shares_of_the_lowest_empty_state_percent": {"Cl 3p": 46, "Ge 4s": 45, "the rest": 9}}, "structure": {"cell": {"a": 9.487, "b": 6.345, "c": 9.565, "beta": 102.28}, "sites": [["Ge", "4e", 0.2481, 0.0764, 0.3646], ["Cl", "4e", 0.0683, 0.0729, 0.1902], ["Cl", "4e", 0.1942, 0.5811, 0.0409], ["Cl", "4e", 0.3087, 0.1089, 0.9214], ["Cl", "4e", 0.4231, 0.5807, 0.8047]], "relaxed_in": "r²SCAN+rVV10", "starting_structure": "a measured one from the Crystallography Open Database"}, "ground_state": {"method": "r²SCAN+rVV10", "program": "our DFT code", "energy_above_hull_meV_per_atom": 0, "magnetic_order": "none"}, "notes_on_the_results": {"notes": ["Part of Ge 4p lies far down, among the s bands, which pull its lower mark down to −13.8 eV, and can pull its centre too, which comes out at −6.75 eV, so neither is given as a value.", "The remaining notes are on the crystal's structure and ground state.", "Its volume ends 5% smaller than in the measured structure from which it began. The calculation leaves out thermal and zero-point expansion."]}, "run_times": {"this_property": ["Our DFT code, r²SCAN+rVV10 single point with density of states (20 atoms, 36 k-points, 324-point k-mesh for the density of states): 53 s on 16 vCPUs (AMD EPYC)."]}}